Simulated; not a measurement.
{"formula": "GaAsO4", "space_group": "C222_1", "property": "lattice thermal conductivity", "of": {"temperature_K": 300}, "method": {"name": "the phonons' Boltzmann equation with three-phonon, four-phonon and isotope scattering, and wave-like tunnelling between branches, on forces from r²SCAN", "program": "The DFT code, and phono3py 4.13, with our own scripts for the force constants, the four-phonon rates and the isotopes' scattering", "known_error": "In our test of r²SCAN near 300 K on 44 crystals that are bonded in three dimensions, it lay typically 13% above single crystals' measured values and 50% above polycrystals', and one in ten was off by a factor of 2. Our first tests had four-phonon rates from the quartic constants alone. With this record's method, on r²SCAN's or r²SCAN+rVV10's forces from the DFT code, 68 crystals' conductivities near 300 K lay a median of 12% above their measured values, and missed them by a factor of 1.3 on average. Most of those have no molecular ion."}, "notes": ["The crystal is taken as perfectly ordered, and any mixing of its elements on one kind of site, as in a solid solution, would usually lower the conductivity, and greatly if their masses differ widely.", "The conductivity is a mean over directions, for the perfect lattice as it is at 0 K, whether or not that survives to this temperature.", "The force constants were fitted to the forces in 118 randomly displaced supercells, with Born charges found by perturbation theory with r²SCAN.", "The strongest bonds set the cubic forces' share, which says little of a loosely held atom.", "The carriers' medians are weighted by the heat that each mode carries, and that of the free path needn't be the product of the other two. These medians follow whichever modes still carry the heat, so more scattering can raise them.", "Branches are counted from the lowest at each wavevector.", "The phonons' mesh has 686 wavevectors, and a listed mode's share of the heat is that of all its equivalent wavevectors together. The modes nearest Γ also stand for the longer waves that the mesh misses, so their shares, and those of the lowest frequencies, depend on the mesh.", "Tunnelling between branches is in the conductivity, and is left out of the shares of the heat and of the medians.", "The grains' walls are taken to scatter every phonon. The values by axis within one grain have the bulk crystal's tunnelling.", "An element's sites are numbered in the order in which the structure lists them.", "Wavevectors q are in the reciprocal axes of the conventional cell.", "The remaining notes are on the crystal's structure and ground state.", "A real form can lie above another if it is made at high pressure or temperature. DFT can also misrank two forms, as r²SCAN puts rutile above anatase, and hcp Co above bcc.", "The gap in r²SCAN is typically 20 to 30% too narrow, by our tests."], "caution": "The crystal's structure or ground state is in some doubt; see the notes after the results.", "structure": {"cell": {"a": 7.045, "b": 7.067, "c": 7.144}, "sites": [["Ga", "4a", 0.1755, 0, 0], ["As", "4b", 0, 0.3291, 0.25], ["O", "8c", 0.0215, 0.2025, 0.0515], ["O", "8c", 0.1922, 0.4671, 0.282]], "relaxed_in": "r²SCAN", "starting_structure": "a calculated one from the Materials Project"}, "values": {"conductivity_W_per_m_K": 6.6, "conductivity_by_axis_W_per_m_K": {"a": 5.1, "b": 5.5, "c": 9.3}, "isotopically_pure_conductivity_W_per_m_K": 6.7, "conductivity_in_100_nm_grains_W_per_m_K": 4.5, "conductivity_by_axis_within_one_100_nm_grain_W_per_m_K": {"a": 3.6, "b": 3.7, "c": 6.2}, "frequency_below_which_heat_is_carried_in_100_nm_grains_cm-1": {"50%": 64, "90%": 140}, "percent_of_heat_by_the_lowest_three_branches_in_100_nm_grains": 60, "lattice_thermal_diffusivity_mm2_per_s": 3.4, "isochoric_heat_capacity_MJ_per_m3_K": 1.97, "heat_carriers": {"median_free_path_nm": null, "median_speed_km_per_s": 2.4, "median_lifetime_ps": null, "percent_of_heat_capacity_that_carries_half_the_heat": null}, "frequency_below_which_heat_is_carried_cm-1": {"50%": 50, "90%": 119}, "percent_of_heat_by_frequency_cm-1": {"0 to 20": 7, "20 to 40": 28, "40 to 60": 24, "60 to 80": 16, "80 to 100": 8, "100 to 120": 7, "120 to 140": 3, "140 to 160": 2, "over 160": 5}, "percent_of_heat_by_branch": {"1": 22, "2": 25, "3": 24, "4": 10, "5": 6, "6": 4, "7 to 36": 9}, "modes_that_carry_the_most_heat": [{"branch": 3, "at": "q = (1/7, 1/7, 1/7)", "equivalent_wavevectors": 8, "frequency_cm-1": 47, "speed_km_per_s": 4.0, "lifetime_ps": null, "percent_of_heat": null}, {"branch": 3, "at": "q = (0, 0, 1/7)", "equivalent_wavevectors": 2, "frequency_cm-1": 22, "speed_km_per_s": 3.2, "lifetime_ps": null, "percent_of_heat": null}, {"branch": 1, "at": "q = (0, 0, 1/7)", "equivalent_wavevectors": 2, "frequency_cm-1": 20, "speed_km_per_s": 2.9, "lifetime_ps": null, "percent_of_heat": null}, {"branch": 2, "at": "q = (1/7, 1/7, 0)", "equivalent_wavevectors": 4, "frequency_cm-1": 29, "speed_km_per_s": 3.0, "lifetime_ps": null, "percent_of_heat": null}, {"branch": 2, "at": "q = (0, 0, 1/7)", "equivalent_wavevectors": 2, "frequency_cm-1": 21, "speed_km_per_s": 3.1, "lifetime_ps": null, "percent_of_heat": null}, {"branch": 2, "at": "q = (1/7, 0, 1/7)", "equivalent_wavevectors": 4, "frequency_cm-1": 26, "speed_km_per_s": 2.9, "lifetime_ps": null, "percent_of_heat": null}, {"branch": 2, "at": "q = (0, 1/7, 0)", "equivalent_wavevectors": 2, "frequency_cm-1": 19, "speed_km_per_s": 2.6, "lifetime_ps": null, "percent_of_heat": null}, {"branch": 2, "at": "q = (0, 1/7, 1/7)", "equivalent_wavevectors": 4, "frequency_cm-1": 27, "speed_km_per_s": 2.9, "lifetime_ps": null, "percent_of_heat": null}], "heat_capacity_weighted_anharmonic_linewidth_percent_of_frequency": 1.7, "cubic_forces_at_classical_thermal_displacements_percent_of_harmonic": 15, "four_phonon_percent_of_heat_carrying_phonons_scattering": 6, "tunnelling_percent_of_conductivity": 4}, "ground_state": {"method": "r²SCAN", "program": "dft", "energy_above_hull_meV_per_atom": 13, "magnetic_order": "none"}, "notes_on_the_results": {"notes": ["The isotopes' scattering is by Tamura's formula, with each atom's density of modes from our own sum over 27,777 wavevectors, in place of phono3py's widths.", "The four-phonon rates are our own sum of the golden rule. Beside the quartic constants, their amplitude has the cubic ones in second order, which cancel much of the quartic term where stiff bonds swing.", "Resonances, which the three-phonon rates already count, are subtracted from the four-phonon ones, and a rate that then falls below zero is set to zero.", "In a piezoelectric crystal single modes' lifetimes are sensitive to the dynamical quadrupoles, which are left out. So the listed modes have no lifetimes or shares of the heat, and only the speed is given for the carriers.", "The conductivity would be 7% higher without four-phonon scattering, and unchanged in the relaxation-time approximation.", "Our own correction for the longest sound waves, which phono3py's mesh samples poorly, gives 10% of the conductivity.", "Tunnelling isn't calculated again for the mean values without four-phonon scattering, with one isotope of each element and in grains, but is held at 0.24 W/(m K).", "By the fitted force constants, the lowest optical mode at Γ is 66 cm⁻¹, with 56% of its kinetic energy on O (32% on O1 and 24% on O2), 24% on Ga and 20% on As; and the lowest mode of the waves that double the cell, at q = (1/2, 1/2, 1/2), is 43 cm⁻¹, with 43% of its kinetic energy on O (26% on O2 and 16% on O1), 32% on As and 26% on Ga.", "A separate calculation of its harmonic spectrum, by frozen waves, found no imaginary mode at its own wavevectors.", "The remaining notes are on the crystal's structure and ground state.", "The crystal lies 13 meV per atom above another structure of this formula, a measured one (COD 1518033) in space group P3_121."]}, "run_times": {"this_property": ["Drawing of randomly displaced supercells: 2 s on 4 vCPUs (AMD EPYC).", "r²SCAN single point, 56 runs: from 13 s (48 atoms, 4 k-points) to 27 s (60 atoms, 4 k-points) on 4 vCPUs (AMD EPYC), summing to 17 min.", "r²SCAN single point, 66 runs: from 7 s (48 atoms, 2×2×2 k-mesh) to 22 s (60 atoms, 2×2×2 k-mesh) on 16 vCPUs (AMD EPYC), summing to 12 min.", "r²SCAN DFPT permittivity and Born charges with their ground state (12 atoms, 72 k-points, further k-points of its own for the field's response): 81 s on 4 vCPUs (Intel Xeon).", "phono3py and our own script, phonon Boltzmann transport with three-phonon scattering and randomly sampled four-phonon processes, after a fit of force constants to given forces (12 atoms, 686 three-phonon q-points): 10 min on 16 vCPUs (AMD EPYC).", "Together these used 7.2 vCPU-hours."]}}